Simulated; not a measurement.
{"formula": "La3Au4Sn2", "space_group": "C2/m", "property": "orbital make-up of the electronic states", "method": {"name": "r²SCAN, with Löwdin's projections of the states", "program": "our DFT code", "known_error": "In our tests on 61 crystals, our DFT code and VASP agreed within 0.05 eV on a centre and 1 point on a share nine times in ten, but another choice of orbitals often changes a share by 10 to 60% of itself, and typically moves a centre by 0.1 eV, or by 0.3 for an early metal's d and 0.7 for a metal's p."}, "notes": ["Our DFT code projects the states on free atoms' orbitals, made orthogonal by Löwdin's method, and our own script averages over energy, so counts and shares are approximate.", "A shell's centre is the mean energy of the middle 80% of its filled states, over all its element's atoms, and its marks are the means around their 10% and 90% points. Its count includes its share of the bonds, so a formally empty shell has one too.", "Energies are from the Fermi level, and states are counted down to −12 eV, or −17 for La 5d, Sn 5s and Sn 5p. A shell may have gaps between its marks, so its centre is a mean and needn't be a level. Weight in a distant band can pull a mark far out, and the centre too.", "Densities of states are of both spins, and are converged to about 5%, except beside narrow peaks and in dips. Those at the Fermi level are averaged over about 0.1 eV, so beside a steep edge they take in its tail.", "The rest of the states lies in shells that aren't named, such as most elements' outer s, or in no orbital, as between the atoms. Most metals' empty p shells aren't projected on, so their neighbours' counts and shares take in part of that weight.", "The d shell of La is wide enough to take in part of the neighbours' states, so its weight in the filled states and at the Fermi level can be too high.", "The f shell of La is empty in the free atom, so its count is mixed in from other states, and its weight in the filled states and at the Fermi level depends much on the projection.", "These states are calculated without spin–orbit coupling, which would split Au 5d and Sn 5p."], "structure": {"cell": {"a": 11.441, "b": 4.728, "c": 9.212, "beta": 112.9}, "sites": [["La", "2a", 0, 0, 0], ["La", "4i", 0.3517, 0, 0.3172], ["Au", "4i", 0.0821, 0, 0.4169], ["Au", "4i", 0.2828, 0, 0.9469], ["Sn", "4i", 0.365, 0, 0.7025]], "relaxed_in": "r²SCAN", "starting_structure": "a calculated one from the Alexandria database"}, "values": {"filled_shells": {"La 5d": {"electrons_per_atom": 2.1, "centre_eV": -2.58, "lower_mark_eV": -6.4, "upper_mark_eV": -0.4}, "La 4f": {"electrons_per_atom": 0.2, "centre_eV": -1.84, "lower_mark_eV": -5.2, "upper_mark_eV": -0.2}, "Au 5d": {"electrons_per_atom": 9.6, "centre_eV": -4.74, "lower_mark_eV": -5.8, "upper_mark_eV": -3.6}, "Sn 5s": {"electrons_per_atom": 1.4, "centre_eV": -7.48, "lower_mark_eV": -8.7, "upper_mark_eV": -2.8}, "Sn 5p": {"electrons_per_atom": 3.1, "centre_eV": -2.31, "lower_mark_eV": -5.4, "upper_mark_eV": -0.5}}, "states_at_the_fermi_level_per_eV_per_atom": 0.27, "mean_states_per_eV_per_atom_in_ranges_from_the_fermi_level": {"−1.5 to 0 eV": 0.6, "−0.3 to 0 eV": 0.35, "0 to 0.3 eV": 0.26, "0 to 1.5 eV": 0.63}, "shares_at_the_fermi_level_percent": {"La 5d": 46, "Sn 5p": 22, "La 4f": 8, "Au 5d": 7, "Sn 5s": 1, "the rest": 16}, "states_at_the_fermi_level_per_eV_per_atom_of_its_element": {"La 5d": 0.37, "La 4f": 0.065, "Au 5d": 0.043, "Sn 5s": 0.01, "Sn 5p": 0.27}}, "ground_state": {"method": "r²SCAN", "program": "our DFT code", "energy_above_hull_meV_per_atom": 15, "magnetic_order": "none"}, "notes_on_the_results": {"notes": ["Within 1.5 eV of the Fermi level the density of states, per eV and atom and averaged over about 0.1 eV, is highest (1.07) at the upper end of that range. Within 1.5 eV of the Fermi level it is lowest (0.25) at +0.10 eV."]}, "run_times": {"this_property": ["Our DFT code, r²SCAN single point with density of states (9 atoms, 9×9×9 k-mesh, 16×16×16 k-mesh for the density of states): 1.9 min on 16 vCPUs (AMD EPYC)."]}}